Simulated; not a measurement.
{"subject": "A step of wet etching: the Si–Si bond of SiF₃–SiH₂F, attacked in water by OH⁻, with 3 further water molecules", "context": "The cluster is a free molecule that stands for one site of silicon, with no lattice to hold it. The etchant is met in TMAH, KOH and ammonia baths. Clusters and etchants are crossed systematically, so this needn't be a workable etch, and one step's rate isn't a film's etch rate.", "cluster_smiles": "F[Si:1](F)(F)[SiH2:2]F", "etchant_smiles": "[OH-:3]", "numbered_atoms": "1 is the centre, 2 leaves it, and 3 or an atom like it attacks. Protons on N, O, S and halogens are free to move, so the names are of the starting forms.", "total_charge": -1, "method": {"search": "A learned potential (OrbMol-v2), with a correction for the solvent that we fitted to DFT, searched at random for the complexes, intermediates and saddles, with protons passing directly or by way of the other molecules. It kept only paths on which the named etchant breaks the named bond, though a water may bind the centre too, and which leave the cluster's other bonds whole. So an attack by another of the molecules, on another bond or on a capping group may be faster. Most of that search ran on a quicker network that we taught to copy the potential, which then refined the lowest. All structures are closed shells, so no path by way of radicals, or of the solid's own electrons and holes, was searched.", "structures_and_vibrations": "B3LYP-D4 in PySCF, in a C-PCM continuum of water with SMD's radii (but at least 2 Å for metals), then converged the lowest candidates, followed each saddle downhill to both its ends by relaxations in short steps, and gave the vibrations, by differences of its forces. Its basis is def2-SVP on H to F, and def2-TZVP on heavier atoms without the main groups' f functions, with diffuse functions on N, chalcogens and halogens. Every structure, vibration and energy here is from DFT or beyond. ", "energies": "Final energies are single points by PySCF, in the def2-TZVPD basis with density fitting, in SMD's continuum of water at 25 °C, with SMD18's radii for Br and I and at least 2 Å for each metal. Elements past Kr have def2's scalar-relativistic core potentials, and there is no other relativity, no spin–orbit coupling and no counterpoise correction. The second continuum is C-PCM, with 1.2 times the van der Waals radii (1.32 Å for H, and at least 2.4 Å for metals) and no surface tensions. The values in a vacuum are on the same structures. There most ions with two or more negative charges don't bind their last electrons, which only the basis holds in. CCSD(T) is a composite estimate of its basis limit in a vacuum, with ωB97M-V's solvation energy added: Hartree–Fock in quadruple zeta, MP2's correlation extrapolated from triple and quadruple zeta (both by PySCF), and Psi4's DLPNO-CCSD(T) less its local MP2 in triple zeta, with its normal cut-offs, but for a tight one on pairs and looser ones on triples. The bases are jun-cc-pV(n+d)Z for H, B to F and Al to Cl, cc-pwCVnZ for the d block, and aug-cc-pwCVnZ less its highest diffuse shell for the heavier p block, with core potentials from Cu on. The d block's outer cores and the heavier p block's d shells are correlated, and other cores are frozen. On 14 small reactions of ours, the local approximation was 0.014 eV (0.6% of their mean size) from canonical CCSD(T) on average, and at most 0.04 eV (3%), and bound every complex a little too weakly.", "charges_and_bond_orders": "Charges, Wiberg's bond orders (both in intrinsic atomic orbitals) and frontier levels are ωB97M-V's in SMD. Atoms are numbered by their lines in that point's own structure, and angles are in degrees.", "free_energies": "A free energy adds to each method's energy the zero-point and thermal terms of a rigid rotor and harmonic oscillator, with Grimme's free-rotor entropy for soft modes, at 1 mol/L. Each state is the lowest arrangement that was found for it, with no symmetry number or entropy of conformers, so values are for one bond. Changes of conformer and of hydrogen bonds, the moves of protons away from an intermediate's centre or within the reactants' and products' complexes, and a metal's uptake of water are all taken to be fast.", "barriers_and_rates": "The barrier is the largest rise in free energy along the path, from the separate reactants, their complex, or any intermediate that is reached before that rise's top. B3LYP-D4, with estimated thermal terms, judges which minima off the path are so reached. But where such a minimum seemed deep enough to raise the barrier, and its way in lay within about 30 kJ/mol of that top, ωB97M-V at 25 °C settles it for all methods. Every method's barrier is along the path that is lowest by ωB97M-V, which needn't be its own lowest. Rates are Eyring's, with no tunnelling or recrossing. The continuum is that of pure water at 25 °C at every temperature, which is a rough stand-in for a hot or concentrated bath, and its own entropy is counted in the energy. Bringing molecules together costs a gas's entropy here, so a barrier from the separate reactants probably grows too fast with temperature, by roughly 15 kJ/mol in 100 K, and these rates give no reliable activation energy."}, "known_errors": "These calculations missed their check against measurements, in every method. On 31 measured rates of molecules in water, ωB97M-V's barriers are 13 kJ/mol (17%) off on average, which is over a hundredfold in rate. It orders 49 of 53 clearly different pairs of molecules' rates rightly, but its differences are about as far off as the measured ones are large. Against 19 etch rates of Si, Ge and their compounds, each taken as one site's barrier, it's 27 kJ/mol (30%) off, and orders only 16 of 21 clear pairs rightly, so it doesn't predict selectivities. Its 22 activation energies are 30 kJ/mol (51%) too low on average. No molecule tested an oxidation, fluoride's attack on Si, or any bond of Si or Ge but Si–O, and nothing tested HfO₂, ZrO₂, a low-k film or any III–V compound but AlN. For Si–Si and Si–H bonds, ωB97M-V's barriers are 4 kJ/mol (5%) off on average against five etch rates of silicon, in baths with no oxidant. Water's own path also runs in such a bath, so a barrier above water's doesn't mean that this etchant slows the step. In our own tests, three new searches in place of the one, with an earlier and less thorough way of following them up, moved 102 barriers by 4 kJ/mol (6%) on average, 13 of them by over 10, and by at most 26. Converging and vibrating the structures again in a triple-zeta basis on every atom moved 21 smaller cases' barriers by 1.2 kJ/mol (1.4%) on average, and by at most 4. The forces leave out the grid's response. Adding it, on a finer grid, moved 34 structures' free energies by 0.3 kJ/mol on average (0.4% of a typical barrier), and by at most 3.", "separate_reactants": {"about": "The zero of every level is the cluster alone at 1 mol/L, and the etchant together with its waters at 1 mol/L, each in the continuum.", "cluster": {"centre": "Si3", "centre's_charge": 1.68, "centre's_neighbours": [{"atoms": "Si3–Si2", "group": "SiH₂(F), which leaves", "length_ang": 2.347, "bond_order": 0.89, "charge": 0.9}, {"atoms": "Si3–F4", "group": "F", "length_ang": 1.599, "bond_order": 0.65, "charge": -0.57, "hydrogen_bonds_accepted": 0, "angle_from_the_leaving_atom": 113}, {"atoms": "Si3–F5", "group": "F", "length_ang": 1.599, "bond_order": 0.65, "charge": -0.57, "hydrogen_bonds_accepted": 0, "angle_from_the_leaving_atom": 112}, {"atoms": "Si3–F6", "group": "F", "length_ang": 1.599, "bond_order": 0.65, "charge": -0.57, "hydrogen_bonds_accepted": 0, "angle_from_the_leaving_atom": 113}], "highest_filled_eV": -11.337, "lowest_empty_eV": 0.451}, "etchant_with_its_waters": {"molecules": "OH⁻ + 3 H₂O", "highest_filled_eV": -9.85}}, "mechanism": "associative: the centre takes a new group, and the bond breaks afterwards", "lowest_path_found": [{"point": "held point 1", "what": "No lower saddle was found for this part, in which Si2–O7 forms. In its place this is the structure relaxed with Si2–O7 held apart, from which DFT falls to the bonded side when it's let go.", "force_left_on_that_bond_eV_per_ang": 0.03, "free_energy_at_25_C_kJ_per_mol": {"ωB97M-V": 25.3, "PBE0-D3(BJ)": 34.1, "r²SCAN-D4": 28.0, "LC-ωPBE-D3(BJ)": 30.9, "CCSD(T)": 32.2, "ωB97M-V in C-PCM": 36.4}, "energy_without_thermal_terms_by_ωB97M-V_kJ_per_mol": -31.6, "centre": "Si2", "centre's_charge": 1.63, "centre's_neighbours": [{"atoms": "Si2–Si5", "group": "SiH₂(F), which leaves", "length_ang": 2.325, "bond_order": 0.9, "charge": 0.86}, {"atoms": "Si2–F1", "group": "F", "length_ang": 1.604, "bond_order": 0.64, "charge": -0.57, "hydrogen_bonds_accepted": 0, "angle_from_the_leaving_atom": 117}, {"atoms": "Si2–F3", "group": "F", "length_ang": 1.613, "bond_order": 0.62, "charge": -0.57, "hydrogen_bonds_accepted": 0, "angle_from_the_leaving_atom": 113}, {"atoms": "Si2–F4", "group": "F", "length_ang": 1.605, "bond_order": 0.64, "charge": -0.58, "hydrogen_bonds_accepted": 0, "angle_from_the_leaving_atom": 113}, {"atoms": "Si2–O7", "group": "OH", "length_ang": 3.769, "bond_order": 0, "charge": -1.02, "hydrogen_bonds_accepted": 2, "angle_from_the_leaving_atom": 66}]}, {"point": "intermediate 1", "what": "an adduct", "molecules": "Si₂H₃OF₄⁻ + 3 H₂O", "free_energy_at_25_C_kJ_per_mol": {"ωB97M-V": -88.4, "PBE0-D3(BJ)": -80.8, "r²SCAN-D4": -84.6, "LC-ωPBE-D3(BJ)": -84.3, "CCSD(T)": -79.7, "ωB97M-V in C-PCM": -94.7}, "energy_without_thermal_terms_by_ωB97M-V_kJ_per_mol": -162.5, "centre": "Si2", "centre's_charge": 1.64, "centre's_neighbours": [{"atoms": "Si2–Si5", "group": "SiH₂(F), which leaves", "length_ang": 2.339, "bond_order": 0.85, "charge": 0.76}, {"atoms": "Si2–F1", "group": "F", "length_ang": 1.738, "bond_order": 0.45, "charge": -0.66, "hydrogen_bonds_accepted": 0, "angle_from_the_leaving_atom": 84}, {"atoms": "Si2–F3", "group": "F", "length_ang": 1.72, "bond_order": 0.48, "charge": -0.66, "hydrogen_bonds_accepted": 0, "angle_from_the_leaving_atom": 94}, {"atoms": "Si2–F4", "group": "F", "length_ang": 1.65, "bond_order": 0.58, "charge": -0.61, "hydrogen_bonds_accepted": 0, "angle_from_the_leaving_atom": 122}, {"atoms": "Si2–O9", "group": "OH", "length_ang": 1.667, "bond_order": 0.71, "charge": -0.9, "hydrogen_bonds_accepted": 1, "angle_from_the_leaving_atom": 123}]}, {"point": "saddle 1", "what": "Between the two ends of its descents, Si2–Si5 breaks.", "unstable_mode_per_cm": "140i", "that_mode_mostly_changes": ["Si2–Si5"], "free_energy_at_25_C_kJ_per_mol": {"ωB97M-V": -11.9, "PBE0-D3(BJ)": -1.8, "r²SCAN-D4": -7.8, "LC-ωPBE-D3(BJ)": 11.4, "CCSD(T)": 2.7, "ωB97M-V in C-PCM": -19.2}, "energy_without_thermal_terms_by_ωB97M-V_kJ_per_mol": -82.3, "centre": "Si2", "centre's_charge": 2.03, "centre's_neighbours": [{"atoms": "Si2–Si5", "group": "SiH₂(F), which leaves", "length_ang": 3.271, "bond_order": 0.2, "charge": 0.27}, {"atoms": "Si2–F1", "group": "F", "length_ang": 1.6, "bond_order": 0.63, "charge": -0.57, "hydrogen_bonds_accepted": 0, "angle_from_the_leaving_atom": 80}, {"atoms": "Si2–F3", "group": "F", "length_ang": 1.601, "bond_order": 0.63, "charge": -0.57, "hydrogen_bonds_accepted": 0, "angle_from_the_leaving_atom": 71}, {"atoms": "Si2–F4", "group": "F", "length_ang": 1.618, "bond_order": 0.61, "charge": -0.6, "hydrogen_bonds_accepted": 0, "angle_from_the_leaving_atom": 169}, {"atoms": "Si2–O7", "group": "OH", "length_ang": 1.59, "bond_order": 0.86, "charge": -0.93, "hydrogen_bonds_accepted": 0, "angle_from_the_leaving_atom": 88}]}, {"point": "intermediate 2", "what": "an intermediate with the bond broken and a new group on the centre", "molecules": "SiHOF₃ + SiH₂F⁻ + 3 H₂O", "free_energy_at_25_C_kJ_per_mol": {"ωB97M-V": -27.3, "PBE0-D3(BJ)": -19.4, "r²SCAN-D4": -25.1, "LC-ωPBE-D3(BJ)": -3.3, "CCSD(T)": -16.8, "ωB97M-V in C-PCM": -34.3}, "energy_without_thermal_terms_by_ωB97M-V_kJ_per_mol": -92.7, "centre": "Si2", "centre's_charge": 2.12, "centre's_neighbours": [{"atoms": "Si2–Si5", "group": "SiH₂(F), which leaves", "length_ang": 4.409, "bond_order": 0, "charge": 0.23}, {"atoms": "Si2–F1", "group": "F", "length_ang": 1.591, "bond_order": 0.65, "charge": -0.57, "hydrogen_bonds_accepted": 0, "angle_from_the_leaving_atom": 53}, {"atoms": "Si2–F3", "group": "F", "length_ang": 1.591, "bond_order": 0.65, "charge": -0.57, "hydrogen_bonds_accepted": 0, "angle_from_the_leaving_atom": 158}, {"atoms": "Si2–F4", "group": "F", "length_ang": 1.596, "bond_order": 0.64, "charge": -0.57, "hydrogen_bonds_accepted": 0, "angle_from_the_leaving_atom": 76}, {"atoms": "Si2–O7", "group": "OH", "length_ang": 1.574, "bond_order": 0.9, "charge": -0.95, "hydrogen_bonds_accepted": 0, "angle_from_the_leaving_atom": 89}]}, {"point": "saddle 2", "what": "Between the two ends of its descents, H14 moves from O7 to O10 and H18 moves from O10 to Si5.", "unstable_mode_per_cm": "524i", "that_mode_mostly_changes": ["O10–H14", "O7–H14"], "free_energy_at_25_C_kJ_per_mol": {"ωB97M-V": -22.7, "PBE0-D3(BJ)": -17.7, "r²SCAN-D4": -27.2, "LC-ωPBE-D3(BJ)": -1.0, "CCSD(T)": -10.2, "ωB97M-V in C-PCM": -29.4}, "energy_without_thermal_terms_by_ωB97M-V_kJ_per_mol": -84.7, "centre": "Si2", "centre's_charge": 2.09, "centre's_neighbours": [{"atoms": "Si2–Si5", "group": "SiH₂(F), which leaves", "length_ang": 4.24, "bond_order": 0, "charge": 0.25}, {"atoms": "Si2–F1", "group": "F", "length_ang": 1.597, "bond_order": 0.64, "charge": -0.58, "hydrogen_bonds_accepted": 0, "angle_from_the_leaving_atom": 79}, {"atoms": "Si2–F3", "group": "F", "length_ang": 1.597, "bond_order": 0.64, "charge": -0.58, "hydrogen_bonds_accepted": 0, "angle_from_the_leaving_atom": 66}, {"atoms": "Si2–F4", "group": "F", "length_ang": 1.597, "bond_order": 0.64, "charge": -0.58, "hydrogen_bonds_accepted": 0, "angle_from_the_leaving_atom": 171}, {"atoms": "Si2–O7", "group": "OH", "length_ang": 1.569, "bond_order": 0.93, "charge": -0.99, "hydrogen_bonds_accepted": 1, "angle_from_the_leaving_atom": 72}], "other_changing_bonds": [{"atoms": "O7–H14", "length_ang": 1.171, "bond_order": 0.45}, {"atoms": "O10–H14", "length_ang": 1.247, "bond_order": 0.38}, {"atoms": "O10–H18", "length_ang": 1.027, "bond_order": 0.66}]}, {"point": "the products' complex", "molecules": "SiH₂O₂F₃⁻ + SiH₃F + 2 H₂O", "free_energy_at_25_C_kJ_per_mol": {"ωB97M-V": -206.4, "PBE0-D3(BJ)": -177.1, "r²SCAN-D4": -194.7, "LC-ωPBE-D3(BJ)": -190.0, "CCSD(T)": -200.3, "ωB97M-V in C-PCM": -209.6}, "energy_without_thermal_terms_by_ωB97M-V_kJ_per_mol": -281.1, "centre": "Si2", "centre's_charge": 2.0, "centre's_neighbours": [{"atoms": "Si2–Si5", "group": "SiH₃(F), which leaves", "length_ang": 3.998, "bond_order": 0, "charge": 1.1}, {"atoms": "Si2–F1", "group": "F", "length_ang": 1.639, "bond_order": 0.59, "charge": -0.6, "hydrogen_bonds_accepted": 0}, {"atoms": "Si2–F3", "group": "F", "length_ang": 1.739, "bond_order": 0.47, "charge": -0.62, "hydrogen_bonds_accepted": 0}, {"atoms": "Si2–F4", "group": "F", "length_ang": 1.683, "bond_order": 0.51, "charge": -0.65, "hydrogen_bonds_accepted": 0}, {"atoms": "Si2–O7", "group": "OH", "length_ang": 1.671, "bond_order": 0.69, "charge": -0.89, "hydrogen_bonds_accepted": 1}, {"atoms": "Si2–O9", "group": "OH", "length_ang": 1.674, "bond_order": 0.69, "charge": -0.89, "hydrogen_bonds_accepted": 1}]}], "barrier": {"at_25_C_kJ_per_mol": {"ωB97M-V": 76.4, "PBE0-D3(BJ)": 79.0, "r²SCAN-D4": 76.9, "LC-ωPBE-D3(BJ)": 95.7, "CCSD(T)": 82.4, "ωB97M-V in C-PCM": 75.5}, "range_over_the_methods_kJ_per_mol": 20.2, "that_range_as_percent_of_ωB97M-V's_barrier": 26, "by_ωB97M-V_it_runs": "from intermediate 1 to saddle 1", "its_parts_by_ωB97M-V_kJ_per_mol": {"energy_in_a_vacuum": 45.8, "the_continuum": 34.5, "zero_point_energy": -5.4, "thermal_enthalpy": -1.6, "minus_T_times_entropy": 3.2}, "the_same_rise_by_the_structures'_B3LYP-D4_kJ_per_mol": 87.5}, "rates": [{"celsius": 25, "barrier_by_ωB97M-V_kJ_per_mol": 76.4, "log10_of_the_rate_per_second_with_1_mol_per_L_of_etchant": {"ωB97M-V": -0.6, "PBE0-D3(BJ)": -1.1, "r²SCAN-D4": -0.7, "LC-ωPBE-D3(BJ)": -4.0, "CCSD(T)": -1.6, "ωB97M-V in C-PCM": -0.4}}, {"celsius": 80, "barrier_by_ωB97M-V_kJ_per_mol": 76.9, "log10_of_the_rate_per_second_with_1_mol_per_L_of_etchant": {"ωB97M-V": 1.5, "PBE0-D3(BJ)": 1.1, "r²SCAN-D4": 1.4, "LC-ωPBE-D3(BJ)": -1.4, "CCSD(T)": 0.6, "ωB97M-V in C-PCM": 1.6}}], "another_path": {"mechanism": "associative: the centre takes a new group, and the bond breaks afterwards", "points": ["held point 1", "intermediate 1", {"point": "saddle 3", "what": "Between the two ends of its descents, Si2–Si5 breaks and H16 moves from O9 to Si5.", "unstable_mode_per_cm": "178i", "that_mode_mostly_changes": ["Si5–H16", "Si2–Si5"], "free_energy_at_25_C_kJ_per_mol": {"ωB97M-V": -10.9, "PBE0-D3(BJ)": 2.1, "r²SCAN-D4": -0.3, "LC-ωPBE-D3(BJ)": 14.1, "CCSD(T)": -1.5, "ωB97M-V in C-PCM": -15.8}, "energy_without_thermal_terms_by_ωB97M-V_kJ_per_mol": -74.6, "centre": "Si2", "centre's_charge": 2.05, "centre's_neighbours": [{"atoms": "Si2–Si5", "group": "SiH₂(F), which leaves", "length_ang": 3.27, "bond_order": 0.17, "charge": 0.27}, {"atoms": "Si2–F1", "group": "F", "length_ang": 1.594, "bond_order": 0.64, "charge": -0.56, "hydrogen_bonds_accepted": 0, "angle_from_the_leaving_atom": 76}, {"atoms": "Si2–F3", "group": "F", "length_ang": 1.594, "bond_order": 0.64, "charge": -0.57, "hydrogen_bonds_accepted": 0, "angle_from_the_leaving_atom": 81}, {"atoms": "Si2–F4", "group": "F", "length_ang": 1.603, "bond_order": 0.63, "charge": -0.58, "hydrogen_bonds_accepted": 0, "angle_from_the_leaving_atom": 177}, {"atoms": "Si2–O9", "group": "OH", "length_ang": 1.616, "bond_order": 0.79, "charge": -0.9, "hydrogen_bonds_accepted": 1, "angle_from_the_leaving_atom": 76}], "other_changing_bonds": [{"atoms": "Si5–H16", "length_ang": 2.478, "bond_order": 0.1}], "other_imaginary_modes_counted_as_real_per_cm": ["18i"]}, "the products' complex"], "barrier_at_25_C_kJ_per_mol": {"ωB97M-V": 77.5, "PBE0-D3(BJ)": 83.0, "r²SCAN-D4": 84.3, "LC-ωPBE-D3(BJ)": 98.3, "CCSD(T)": 78.2, "ωB97M-V in C-PCM": 78.9}}, "net_reaction": {"about": "That bond's reaction with the neutral reagent, between separate molecules in the continuum with no explicit water, each at 1 mol/L but for water, which is pure. Against eight measured equilibria, ωB97M-V's net reactions are 28 kJ/mol (109%) too favourable for the four in which HF replaces a borate's OH, and 6 (47%) off on average for the rest.", "smiles": "F[SiH2][Si](F)(F)F + O >> F[SiH3] + O[Si](F)(F)F", "free_energy_at_25_C_kJ_per_mol": {"ωB97M-V": -136.6, "PBE0-D3(BJ)": -119.1, "r²SCAN-D4": -134.2, "LC-ωPBE-D3(BJ)": -123.1, "CCSD(T)": -136.4, "ωB97M-V in C-PCM": -141.2}, "energy_without_thermal_terms_by_ωB97M-V_kJ_per_mol": -120.9}, "other_saddles_or_held_points": {"about": "These are the structures' own B3LYP-D4 energies, with no thermal terms, above the separate reactants. None is on the paths above.", "list": [{"between": ["the products' complex", "an intermediate with the bond broken and a new group on the centre"], "is_a_saddle": true, "energy_kJ_per_mol": -91.1, "changing_bonds_ang": ["Si–H 2.15", "O–H 1.17", "O–H 1.24", "O–H 1.05"]}, {"between": ["an adduct", "an adduct"], "is_a_saddle": true, "energy_kJ_per_mol": -59.5, "changing_bonds_ang": ["O–H 1.05", "O–H 2.19", "O–H 1.48"]}, {"between": ["intermediate 1", "an adduct"], "is_a_saddle": true, "energy_kJ_per_mol": -58.9, "changing_bonds_ang": ["O–H 1.05", "O–H 2.15", "O–H 1.48"]}, {"between": ["an intermediate with the bond broken and a new group on the centre", "an adduct"], "is_a_saddle": true, "energy_kJ_per_mol": -57.0, "changing_bonds_ang": ["Si–Si 3.41"]}, {"between": ["an intermediate with the bond broken and a new group on the centre", "an intermediate with the bond broken and a new group on the centre"], "is_a_saddle": true, "energy_kJ_per_mol": -51.5, "changing_bonds_ang": ["O–H 1.98"]}, {"between": ["an intermediate with the bond broken and a new group on the centre", "an adduct"], "is_a_saddle": true, "energy_kJ_per_mol": -49.8, "changing_bonds_ang": ["Si–Si 3.30", "O–H 1.40", "O–H 1.07"]}, {"between": ["intermediate 1", "an intermediate with the bond broken and a new group on the centre"], "is_a_saddle": true, "energy_kJ_per_mol": -49.6, "changing_bonds_ang": ["Si–Si 3.17", "Si–O 1.85"]}]}, "starts_in_the_search": 7006, "series": ["SiF₃ bound to a substituted Si, in which what changes is the group that leaves", "SiF₃–SiH₂F with each etchant"], "structures_ang": {"the separate cluster": ["F 0.903 0.732 1.938", "Si 1.133 0.135 0.444", "Si -1.011 -0.146 -0.468", "F -1.952 -1.078 0.429", "F -0.972 -0.822 -1.917", "F -1.810 1.228 -0.644", "H 1.898 1.122 -0.343", "H 1.810 -1.171 0.560"], "held point 1": ["F -1.768 0.339 -0.779", "Si -0.412 0.008 -1.568", "F -0.561 -1.558 -1.926", "F -0.564 0.720 -2.999", "Si 1.596 0.505 -0.508", "F 2.395 -0.930 -0.411", "O -0.150 -1.407 1.915", "O -1.408 0.820 2.254", "O 0.105 2.557 -0.795", "O -0.631 -3.490 0.472", "H 2.449 1.334 -1.380", "H 1.480 0.975 0.879", "H 0.804 -1.276 2.003", "H -0.893 -0.056 2.105", "H -1.735 1.061 1.376", "H 0.522 3.282 -1.286", "H -0.165 2.939 0.056", "H -0.423 -2.655 1.035", "H -0.642 -3.168 -0.441"], "intermediate 1": ["F 2.323 -1.445 -0.634", "Si 1.782 0.203 -0.723", "F 1.266 1.833 -0.921", "F 3.354 0.705 -0.692", "Si 0.759 -0.512 -2.701", "F -0.071 0.664 -3.506", "O -0.914 -1.832 1.033", "O -2.606 0.141 1.934", "O 1.059 0.051 0.772", "O -0.560 1.974 1.846", "H 1.725 -1.041 -3.703", "H -0.249 -1.576 -2.447", "H -1.141 -2.128 0.138", "H -2.890 -0.085 2.833", "H -2.073 -0.636 1.629", "H 0.548 0.835 1.095", "H -0.145 -1.223 0.911", "H -1.356 1.389 1.905", "H -0.811 2.681 1.232"], "saddle 1": ["F -0.544 -2.457 1.281", "Si -0.030 -2.440 -0.235", "F -1.226 -2.690 -1.269", "F 0.681 -3.893 -0.274", "Si -2.004 0.169 -0.264", "F -1.597 0.961 -1.750", "O 1.155 -1.468 -0.657", "O 0.338 0.581 2.153", "O 1.160 0.931 -1.614", "O 1.860 2.296 0.642", "H -3.325 -0.449 -0.700", "H -2.610 1.376 0.448", "H -0.265 0.223 1.454", "H 0.863 -0.183 2.438", "H 1.333 1.726 1.256", "H 1.093 -0.514 -1.001", "H 0.221 1.129 -1.800", "H 1.491 3.186 0.743", "H 1.407 1.516 -0.853"], "intermediate 2": ["F -2.106 -1.648 -1.042", "Si -0.643 -2.254 -1.197", "F -0.818 -3.646 -1.949", "F -0.183 -2.636 0.283", "Si -1.801 1.251 1.214", "F -1.572 1.816 -0.422", "O 0.369 -1.338 -1.980", "O 0.987 -0.379 2.056", "O 0.766 1.109 -1.612", "O 2.621 0.992 0.355", "H -3.223 0.719 1.033", "H -2.231 2.593 1.811", "H 0.109 0.076 1.859", "H 0.870 -1.276 1.706", "H 2.077 0.495 1.022", "H 0.529 -0.314 -1.822", "H -0.057 1.452 -1.200", "H 2.846 1.831 0.786", "H 1.459 1.156 -0.900"], "saddle 2": ["F -3.019 -0.761 1.283", "Si -2.225 0.623 1.342", "F -2.558 1.352 -0.040", "F -2.982 1.496 2.444", "Si -0.439 -1.223 -2.031", "F 0.003 0.432 -2.334", "O -0.691 0.477 1.637", "O 2.960 -0.040 0.648", "O 1.094 1.809 -0.190", "O 0.667 -1.424 1.021", "H -1.895 -1.126 -2.482", "H 0.088 -1.814 -3.337", "H 0.469 1.517 0.504", "H -0.039 -0.461 1.381", "H 1.581 -1.040 0.918", "H 2.412 0.696 0.275", "H 0.737 1.397 -1.003", "H 0.338 -1.554 0.057", "H 3.500 -0.356 -0.093"], "the products' complex": ["F -2.179 1.606 1.650", "Si -0.839 0.938 0.982", "F -1.882 -0.147 0.111", "F 0.138 2.009 1.837", "Si -1.570 -2.129 -1.476", "F -1.395 -3.411 -2.496", "O -0.104 -0.348 1.756", "O 2.490 1.682 -0.700", "O -0.262 1.567 -0.457", "O 2.706 -0.360 1.249", "H -0.970 -2.598 -0.213", "H -3.027 -1.915 -1.417", "H -0.448 -1.219 1.507", "H 2.728 0.354 0.574", "H 2.796 2.542 -0.376", "H -0.631 1.157 -1.254", "H 1.507 1.723 -0.640", "H 1.760 -0.408 1.496", "H -0.820 -1.042 -2.132"], "saddle 3": ["F 1.229 -1.110 -0.281", "Si 1.719 0.192 -1.060", "F 2.190 -0.225 -2.525", "F 3.107 0.520 -0.329", "Si -1.191 -0.489 -2.387", "F -2.180 -1.220 -1.171", "O 0.438 -0.121 2.754", "O 0.634 2.495 1.846", "O 0.888 1.568 -0.904", "O -1.630 -1.437 1.506", "H -2.305 0.001 -3.303", "H -0.853 -1.747 -3.175", "H 1.244 -0.607 2.519", "H 0.562 1.577 2.197", "H 0.713 2.360 0.885", "H 0.007 1.407 -1.335", "H -0.287 -0.586 2.270", "H -2.476 -1.257 1.944", "H -1.811 -1.322 0.550"]}, "run_times": ["search by a learned potential (OrbMol-v2) plus a model of solvation, 4 runs (11 to 19 atoms): 147 to 1,908 s each on 16 vCPUs (AMD EPYC).", "convergence of saddles, with the descents to their ends, by B3LYP-D4 in C-PCM water, in PySCF, 13 runs (19 atoms): 236 to 721 s each on 8 vCPUs (AMD EPYC, Intel Xeon).", "relaxation of the lowest candidates by B3LYP-D4 in C-PCM water, in PySCF, 4 runs (19 atoms): 237 to 333 s each on 8 vCPUs (AMD EPYC, Intel Xeon).", "vibrations by B3LYP-D4 in C-PCM water, in PySCF, 7 runs (19 atoms): 293 to 449 s each on 16 vCPUs (AMD EPYC, Intel Xeon).", "def2-TZVPD single points in PySCF, in four functionals in SMD water, and in ωB97M-V also in C-PCM and a vacuum, 20 runs (3 to 19 atoms): 18 to 688 s each on 4 vCPUs (AMD EPYC, Intel Xeon).", "relaxed scan of a bond by B3LYP-D4 in C-PCM water, in PySCF (19 atoms): 748 s on 8 vCPUs (AMD EPYC).", "search by a learned potential (OrbMol-v2) plus a model of solvation, 4 runs (3 to 8 atoms): 10 to 93 s each on 4 vCPUs (AMD EPYC).", "relaxation of the lowest candidates by B3LYP-D4 in C-PCM water, in PySCF, 5 runs (3 to 11 atoms): 16 to 108 s each on 4 vCPUs (AMD EPYC).", "vibrations by B3LYP-D4 in C-PCM water, in PySCF, 5 runs (3 to 11 atoms): 7 to 101 s each on 4 vCPUs (AMD EPYC)."]}